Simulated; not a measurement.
{"series": "The hops that limit the travel of guests between the sites in quartz-type GeO2, at the charge +2", "what_changes": "the guest", "about": "These values are gathered from the members' own records, and the series may have further members that aren't given here. A pair of members is compared in the methods that have both. The methods disagree on it if two put it in opposite orders, each by more than any stated margin, and it's otherwise too close to tell if one is within that margin. Signs are counted likewise. A percentage is null where the mean size is within the margin. Agreement between methods doesn't show that they're right.", "quantities": [{"quantity": "the migration volume, in Å³", "methods_and_checks": ["Plane-wave PAW DFT, from supercells' stresses, with each method on its own lattice. This kind missed its check against measurements. The main methods missed five measured migration volumes, all small, by 93% of their mean size on average. Only one was in a host with a gap, germanium, where r²SCAN has the right sign but over twice the size. No saddle's anisotropy was checked. A migration volume can depend on the supercell's size, mostly in oxides and Ge. In r²SCAN a larger supercell changed 13 of 77 migration volumes by over 10% and 0.5 Å³, with a median of 19% among those. Ten of them were among the 32 in oxides, and two among the five in Ge."], "members": [{"member": "an interstitial Be"}, {"member": "an interstitial Ca", "PBEsol": 0.0}, {"member": "an interstitial Co"}, {"member": "an interstitial Cr"}, {"member": "an interstitial Cu"}, {"member": "an interstitial Fe"}, {"member": "an interstitial Hf", "note": "The atom that moves most is Ge."}, {"member": "an interstitial Mg"}, {"member": "an interstitial Mo"}, {"member": "an interstitial Ni"}, {"member": "an interstitial Pd"}, {"member": "an interstitial Pt"}, {"member": "an interstitial Ru", "note": "By the search, a change of spin on the way could lower the barrier. This volume depends on the supercell, as a larger one changed it by +0.6 Å³ in r²SCAN, or 5% of the host's volume per atom."}, {"member": "an interstitial S"}, {"member": "an interstitial Sn"}, {"member": "an interstitial Ti"}, {"member": "an interstitial Zn"}, {"member": "an interstitial Zr", "note": "The atom that moves most is Ge."}, {"member": "an interstitial vanadium"}]}]}